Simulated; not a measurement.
{"formula": "SrAg3Ga", "space_group": "I4mm", "property": "Bader charges", "method": {"name": "r²SCAN, with Bader's analysis of the density", "program": "our DFT code", "known_error": "In our tests on over 100 crystals, our DFT code's and VASP's mean charges of an element differed by 0.01 e in the median, and by about 0.3 e at most, in perchlorates, where our DFT code's match a calculation with all the electrons."}, "notes": ["Sites are numbered by element in the order of the structure's list, and are given only where an element's atoms differ by 0.05 e or more.", "A Bader charge is not an oxidation state: in a salt it's usually smaller, and in an alloy it also counts how the atoms share the space.", "Our own script averages the atoms' charges, and gives any maximum of the density on a bond between two like atoms of a non-metal or metalloid to those atoms.", "Electrons between the atoms, as in an electride, count as an atom's unless the density has a maximum there."], "values": {"mean_charges_e": {"Sr": 1.43, "Ag": -0.46, "Ga": -0.05}, "charges_of_unlike_sites_e": {"Ag1": -0.53, "Ag2": -0.43}, "mean_basin_volumes_Å3": {"Sr": 20.2, "Ag": 24.2, "Ga": 20.2}}, "structure": {"cell": {"a": 4.553, "c": 10.912}, "sites": [["Sr", "2a", 0, 0, 0], ["Ag", "2a", 0, 0, 0.3917], ["Ag", "4b", 0, 0.5, 0.243], ["Ga", "2a", 0, 0, 0.6263]], "relaxed_in": "r²SCAN", "starting_structure": "a calculated one from the Alexandria database"}, "ground_state": {"method": "r²SCAN", "program": "our DFT code", "energy_above_hull_meV_per_atom": 62, "magnetic_order": "none"}, "run_times": {"this_property": ["Our DFT code, r²SCAN single point with Bader charges (5 atoms, 864 k-points): 25 s on 4 vCPUs (AMD EPYC)."]}}